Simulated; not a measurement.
{"formula": "Cs3AcTh2Te6", "space_group": "C2/m", "property": "plasma frequency and Fermi velocity", "method": {"name": "r²SCAN+rVV10", "program": "The DFT code and BoltzTraP2 26.3.1", "known_error": "In our tests on 28 metals, its plasma frequencies missed the measured ones by 13% in the median and were mostly too high, most of all in the magnets Fe and FeSn, at 1.7 and 2.6 times the measured."}, "notes": ["BoltzTraP2 interpolated the bands from 355 irreducible k-points. The sums over the Fermi surface are at 300 K, without spin–orbit coupling. The plasma frequency is Drude's, unscreened. All electrons are taken to have one mean free path λ, which isn't calculated. Correlations that make electrons heavier are left out."], "values": {"plasma_frequency_eV": 2.02, "rms_fermi_velocity_1e5_m_per_s": 3.37, "resistivity_times_mean_free_path_1e-16_ohm_m2": 41.7, "lowest_plasma_frequency_eV": 1.04, "highest_plasma_frequency_eV": 2.39, "resistivity_times_mean_free_path_along_best_axis_1e-16_ohm_m2": 29.7, "resistivity_times_mean_free_path_along_worst_axis_1e-16_ohm_m2": 151}, "structure": {"cell": {"a": 7.993, "b": 13.846, "c": 9.384, "beta": 106.52}, "sites": [["Cs", "2a", 0, 0, 0], ["Cs", "4g", 0, 0.3386, 0], ["Ac", "2d", 0, 0.5, 0.5], ["Th", "4h", 0, 0.1674, 0.5], ["Te", "4i", 0.2189, 0, 0.7016], ["Te", "8j", 0.2423, 0.3262, 0.7045]], "relaxed_in": "r²SCAN+rVV10", "starting_structure": "a calculated one from the Alexandria database"}, "ground_state": {"method": "r²SCAN+rVV10", "program": "dft", "energy_above_hull_meV_per_atom": 32, "magnetic_order": "none"}, "notes_on_the_results": {"notes": ["The plasma frequency is 2.39 eV along b, 2.33 at 2° from a and 1.04 at 2° from the normal to the ab plane, with a root mean square of 2.02. On their own k-mesh, these sums have 0.57 states per eV and atom at the Fermi level.", "The resistivity times λ is 29.7 × 10⁻¹⁶ Ω m² along b, 31.5 along a and 151 normal to the ab plane, with a harmonic mean of 41.7."]}, "run_times": {"this_property": ["r²SCAN+rVV10 single point with band energies, 5 runs (12 atoms, 100 k-points): from 43 s (bands at 355 k-points) to 2.2 min (bands at 320 k-points) on 16 vCPUs, summing to 6.7 min.", "BoltzTraP2, band interpolation and Boltzmann transport, 3 runs (12 atoms): from 2 s (5 bands, 55 irreducible k-points) to 2 s (5 bands, 355 irreducible k-points) on 4 vCPUs (Intel Xeon), summing to 6 s.", "Together these used 1.8 vCPU-hours."]}}